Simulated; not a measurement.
{"formula": "Ba2Sr2In2N", "space_group": "I4_1/amd", "property": "magnetic ground state among collinear orders", "method": {"name": "r²SCAN", "program": "dft", "known_error": "On metals with no moment on V to Ni or in an f shell in our tests, it told rightly whether a magnet has a net moment or is an antiferromagnet in 4 of 7, gave moments to 7 of 18 that have no magnetic order, and made weak magnets' moments several times too large. Its competing phases and elements may have used any of our builds. Put on one zero, their energies agreed within 0.13 meV per atom in nine of ten, but about one magnetic run in fifty ended in another state."}, "notes": ["The moments are spins alone, and a site's is that within a sphere whose radius is about 0.4 of its atom's shortest bond."], "caution": "Some of these results are doubtful; see the notes after them.", "values": {"magnetic_order": "ferromagnetic", "kind_of_order_is_decided_in_this_method": false, "net_moment_μB_per_formula_unit": 0.62, "magnetisation_T": 0.032, "site_moments_μB": {"In": 0.09}, "spin_polarisation_at_fermi_level_percent": -61, "list_of_orders": [{"order": "parallel spins", "energy_meV_per_magnetic_atom": 0}, {"order": "no moments", "energy_meV_per_magnetic_atom": 8.0}]}, "structure": {"origin_choice": 2, "cell": {"a": 5.344, "c": 31.537}, "sites": [["Ba", "8e", 0, 0.25, 0.792], ["Sr", "8e", 0, 0.25, 0.1257], ["In", "8e", 0, 0.25, 0.286], ["N", "4a", 0, 0.75, 0.125]], "relaxed_in": "r²SCAN", "starting_structure": "a calculated one, made by putting other elements into a structure from the Materials Project or the Crystallography Open Database and relaxing it with the learned potential PET-OMat"}, "ground_state": {"method": "r²SCAN", "program": "dft", "energy_above_hull_meV_per_atom": 31}, "notes_on_the_results": {"notes": ["By their coarse meshes of k-points, the list's energies can be several meV off.", "The polarisation is averaged over about 0.1 eV, and is negative since it favours the minority spin.", "The magnetic order is undecided, since a rougher run with opposed spins, which are slight within the atomic spheres, ended near or below parallel spins and wasn't followed up. The values are for the lowest of the other states. DFT often gives a metal weak moments that the real one lacks, so this one's may not be real.", "No state is clearly lower than this one, of those found from seven collinear starts. The list's distances and energies, per In, are from rougher runs with fewer k-points, on the structure relaxed from parallel spins. With the full k-points, and relaxed only where that promised a gain, the best other state lies 7.5 meV per In higher. Most of the moment lies outside the spheres of the atoms that count as magnetic, so these energies aren't couplings between those atoms' spins. One rougher run, whose opposed spins are slight within the atomic spheres, ended 0.8 meV per In above parallel spins, and isn't counted among the other states. So parallel spins may lead by less or not at all."]}}